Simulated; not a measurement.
{"formula": "CaS", "space_group": "Fm-3m", "property": "relaxed structure and ground state", "method": {"name": "rVV10", "program": "VASP 6.6.1", "in_general": "The crystal is relaxed with density functional theory in VASP, a plane-wave PAW code, using rVV10, a nonlocal van der Waals functional, with spin. DFT starts from a learned potential's guess (PET-MAD or PET-OMat) where that lies near the starting structure, and from the starting structure too where the guess goes far. A few collinear magnetic orders are tried wherever a moment survives, and the relaxation keeps the starting symmetry unless such an order lowers it. All this is at 0 K, for perfectly ordered crystals, without zero-point energy, spin–orbit coupling or a Hubbard U. VASP gives the energies, forces and stresses, and our own optimiser moves the atoms and the cell, with the stress corrected for the finite cutoff."}, "values": {"volume_Å3_per_atom": 23.13, "density_g_per_cm3": 2.59, "formation_energy_eV_per_atom": -2.302, "band_gap_eV": 2.32, "least_direct_gap_eV": 3.12, "magnetic_order": "none"}, "structure": {"cell": {"a": 5.698}, "sites": [["Ca", "4a", 0, 0, 0], ["S", "4b", 0.5, 0.5, 0.5]], "relaxed_in": "rVV10", "starting_structure": "a measured one from the Crystallography Open Database", "before_relaxation": {"space_group": "Fm-3m", "cell": {"a": 5.69}, "sites": [["Ca", "4a", 0, 0, 0], ["S", "4b", 0.5, 0.5, 0.5]]}}, "measured": ["Measured at an unlisted temperature: a = 5.690 Å (Wyckoff, Crystal Structures, volume 1, 1963; COD 9008606). The relaxed volume is 0.4% larger."], "notes_on_the_results": {"notes": ["Relaxed CaS: space group Fm-3m, 2 atoms in the primitive cell, 23.13 Å³ per atom, 2.59 g/cm³", "Neighbours: Ca has 6 S at 2.85 Å [CaS₆ octahedron]. S has 6 Ca at 2.85 Å.", "Formation energy: −2.302 eV per atom, from fcc Ca (space group Fm-3m) and orthorhombic S₈ (space group Fddd).", "Magnetism: no moments survive from a start with parallel spins.", "Band gap (rVV10): 2.32 eV, indirect, from Γ to X. The least direct gap is 3.12 eV, at X."]}, "run_times": {"this_calculation": ["VASP, rVV10 single point, 2 runs (2 atoms): 7 s (5×5×5 k-mesh, spin-polarised, light settings) and 10 s (432 k-points) on 16 vCPUs (Intel Xeon).", "The learned potential PET-OMat, finite-difference Hessian to precondition DFT's relaxation (2 atoms): 8 s on 4 vCPUs (AMD EPYC).", "VASP, rVV10 relaxation (2 atoms, 5×5×5 k-mesh, 3 steps): 18 s on 16 vCPUs (AMD EPYC).", "VASP, rVV10 single point with band energies (2 atoms, 6×6×6 k-mesh, bands at 56 k-points): 14 s on 16 vCPUs (AMD EPYC).", "Together these used 14 vCPU-minutes."]}}